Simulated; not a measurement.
{"formula": "MnP2O6", "space_group": "C2/c", "property": "phonon spectrum", "method": {"name": "harmonic phonons by finite displacements in r²SCAN+U", "program": "The DFT code for the forces and phonopy 4.13 for the interpolation, with our own scripts for the force constants and sums", "known_error": "In our tests of r²SCAN on magnetic insulators, mostly with a U, the highest optical frequency at Γ, without any longitudinal shift, was typically 1% from the measured one and at worst 35% (17 crystals), and the entropy, which lacks the spins' part, up to 22% too low (4)."}, "notes": ["The force constants are from frozen waves at 6 distinct wavevectors, on a superlattice that is at least 9 Å across.", "The LO–TO splitting is from Born charges and ε∞ found by perturbation theory with PBEsol+U, on the crystal as relaxed in PBEsol+U, with a U of 3.9 eV on Mn, so the longitudinal modes and the highest frequency are less sure than the rest.", "The optical frequencies at Γ are without the shift of the longitudinal modes.", "On a superlattice under 10 Å across the displacements may be off by 5% or more, since it has few of the long waves on which they rest.", "The sums over the modes are given whether or not the crystal survives to each temperature, and leave out anharmonicity, thermal expansion and the spins' part.", "An instability between the calculated wavevectors could be missed, as could a weak one to a uniform strain.", "The Debye temperature is that of a Debye spectrum with the same mean frequency, and can lie far from the usual one, which rests on the sound waves.", "The dispersion's lines are in the reciprocal axes of the conventional cell, and run from Γ up to the wave that doubles the primitive cell. A point with * is interpolated, which is least sure for the lowest branches, and can make a real mode imaginary. At ζ = 0 the longitudinal modes have their shift for that direction. On a superlattice under 10 Å across, a low mode with * can be off by half or more, as one was in our test of HfVGe.", "Wavevectors q are in the reciprocal axes of the conventional cell.", "The remaining notes are on the crystal's structure and ground state.", "A crystal with this formula and space group has been made, but this one began from another, predicted structure, and needn't have the same arrangement of atoms.", "In our tests on oxides of divalent Mn or Ni, the gap in r²SCAN with a U was mostly too narrow, by up to 1.8 eV.", "r²SCAN+U can choose the wrong magnetic order, or give one to a crystal that really has none."], "structure": {"cell": {"a": 10.005, "b": 9.15, "c": 4.985, "beta": 106.95}, "sites": [["Mn", "4e", 0, 0.122, 0.25], ["P", "8f", 0.2146, 0.4128, 0.2371], ["O", "8f", 0.1293, 0.0707, 0.6691], ["O", "8f", 0.1508, 0.4964, 0.4551], ["O", "8f", 0.1531, 0.2643, 0.1956]], "relaxed_in": "r²SCAN+U (U = 1.7 eV on Mn)", "starting_structure": "a calculated one from the Alexandria database"}, "values": {"has_imaginary_modes": false, "highest_frequency_cm-1": 1350, "optical_frequencies_at_gamma_cm-1": [84, 86, 88, 115, 133, 134, 145, 158, 185, 187, 213, 219, 243, 257, 270, 298, 306, 318, 340, 344, 350, 362, 363, 369, 370, 449, 454, 468, 475, 513, 550, 554, 557, 558, 561, 693, 717, 771, 774, 875, 877, 1035, 1044, 1055, 1065, 1117, 1168, 1236, 1241, 1252, 1258], "highest_longitudinal_frequency_at_gamma_cm-1": 1328, "frequencies_at_zone_boundary_cm-1": {"q = (1, 0, 0)": [53, 54, 84, 88, 100, 100, 126, 146, 156, 162, 169, 184, 202, 202, 225, 235, 255, 287, 291, 304, 312, 349, 350, 353, 357, 361, 366, 376, 449, 457, 459, 474, 513, 547, 553, 555, 556, 574, 701, 725, 770, 776, 875, 876, 1038, 1050, 1055, 1080, 1117, 1168, 1223, 1231, 1257, 1350], "q = (1/2, 1/2, 0)": [56, 60, 72, 83, 87, 101, 113, 134, 137, 166, 169, 169, 192, 216, 235, 248, 256, 259, 297, 310, 327, 328, 346, 352, 362, 363, 366, 370, 454, 462, 463, 467, 539, 545, 554, 557, 558, 567, 699, 719, 772, 774, 875, 876, 1045, 1049, 1061, 1067, 1140, 1158, 1231, 1239, 1261, 1333], "q = (1/2, 1/2, 1/2)": [70, 97, 99, 108, 116, 120, 138, 141, 184, 184, 200, 211, 224, 227, 244, 249, 257, 262, 296, 298, 313, 315, 339, 345, 350, 351, 418, 419, 422, 423, 487, 490, 496, 504, 584, 585, 589, 594, 707, 711, 730, 732, 992, 994, 1005, 1020, 1090, 1091, 1111, 1113, 1238, 1242, 1252, 1274], "q = (0, 0, 1/2)": [86, 86, 91, 91, 117, 117, 135, 135, 165, 165, 224, 224, 230, 230, 248, 248, 253, 253, 296, 296, 312, 312, 336, 336, 359, 359, 418, 418, 426, 426, 476, 476, 508, 508, 581, 581, 599, 599, 712, 712, 727, 727, 986, 986, 1029, 1029, 1100, 1100, 1109, 1109, 1242, 1242, 1249, 1249], "q = (1, 0, 1/2)": [97, 97, 112, 112, 121, 121, 146, 146, 191, 191, 200, 200, 223, 223, 248, 248, 257, 257, 306, 306, 308, 308, 336, 336, 353, 353, 415, 415, 424, 424, 479, 479, 513, 513, 583, 583, 590, 590, 703, 703, 736, 736, 995, 995, 1003, 1003, 1095, 1095, 1108, 1108, 1227, 1227, 1281, 1281]}, "dispersion_cm-1": {"(ζ, 0, 0)": {"ζ = 0": [0, 0, 0, 84, 87, 89, 115, 133, 134, 145, 158, 185, 187, 214, 219, 243, 270, 298, 306, 307, 318, 340, 344, 350, 362, 369, 370, 374, 449, 454, 468, 475, 513, 551, 554, 557, 558, 561, 705, 717, 771, 774, 875, 877, 1035, 1044, 1055, 1065, 1149, 1168, 1236, 1241, 1252, 1324], "ζ = 1/2*": [47, 50, 77, 88, 92, 101, 107, 122, 151, 156, 158, 189, 190, 213, 218, 243, 260, 292, 298, 308, 315, 343, 347, 351, 364, 367, 369, 372, 449, 450, 468, 474, 514, 550, 554, 556, 557, 567, 706, 718, 770, 776, 875, 877, 1037, 1048, 1055, 1071, 1140, 1163, 1229, 1235, 1257, 1338], "ζ = 1": [53, 54, 84, 88, 100, 100, 126, 146, 156, 162, 169, 184, 202, 202, 225, 235, 255, 287, 291, 304, 312, 349, 350, 353, 357, 361, 366, 376, 449, 457, 459, 474, 513, 547, 553, 555, 556, 574, 701, 725, 770, 776, 875, 876, 1038, 1050, 1055, 1080, 1117, 1168, 1223, 1231, 1257, 1350]}, "(0, ζ, 0)": {"ζ = 0": [0, 0, 0, 84, 87, 88, 125, 133, 134, 145, 158, 185, 187, 213, 239, 243, 257, 270, 298, 310, 332, 340, 344, 350, 362, 363, 369, 370, 449, 454, 470, 475, 542, 550, 554, 558, 561, 569, 693, 717, 771, 774, 875, 877, 1044, 1051, 1065, 1082, 1117, 1168, 1236, 1241, 1258, 1328], "ζ = 1/2*": [43, 66, 79, 81, 90, 103, 118, 127, 144, 159, 163, 181, 188, 201, 246, 247, 256, 257, 300, 307, 324, 337, 348, 349, 358, 362, 363, 375, 456, 462, 463, 463, 538, 543, 553, 556, 557, 574, 698, 722, 772, 774, 875, 876, 1044, 1050, 1059, 1081, 1117, 1169, 1231, 1246, 1249, 1339], "ζ = 1": [53, 54, 84, 88, 100, 100, 126, 146, 156, 162, 169, 184, 202, 202, 225, 235, 255, 287, 291, 304, 312, 349, 350, 353, 357, 361, 366, 376, 449, 457, 459, 474, 513, 547, 553, 555, 556, 574, 701, 725, 770, 776, 875, 876, 1038, 1050, 1055, 1080, 1117, 1168, 1223, 1231, 1257, 1350]}, "(0, 0, ζ)": {"ζ = 0": [0, 0, 0, 84, 87, 90, 115, 133, 134, 154, 158, 185, 187, 218, 219, 243, 258, 270, 298, 306, 318, 340, 344, 350, 362, 364, 369, 370, 454, 468, 475, 513, 545, 554, 557, 558, 558, 561, 693, 717, 771, 774, 877, 1012, 1035, 1044, 1055, 1065, 1135, 1168, 1236, 1241, 1252, 1265], "ζ = 1/4*": [47, 59, 85, 87, 105, 130, 137, 138, 159, 176, 180, 181, 206, 229, 239, 239, 257, 263, 278, 286, 313, 339, 340, 347, 349, 368, 386, 393, 437, 461, 472, 509, 525, 527, 565, 567, 572, 591, 689, 714, 753, 762, 916, 1017, 1025, 1047, 1069, 1073, 1125, 1148, 1239, 1240, 1248, 1261], "ζ = 1/2": [86, 86, 91, 91, 117, 117, 135, 135, 165, 165, 224, 224, 230, 230, 248, 248, 253, 253, 296, 296, 312, 312, 336, 336, 359, 359, 418, 418, 426, 426, 476, 476, 508, 508, 581, 581, 599, 599, 712, 712, 727, 727, 986, 986, 1029, 1029, 1100, 1100, 1109, 1109, 1242, 1242, 1249, 1249]}}, "density_of_states": {"bin_width_cm-1": 100, "percent_of_modes": [6, 16, 14, 14, 8, 11, 2, 6, 1, 2, 8, 4, 6, 1]}, "mean_frequency_cm-1": 516, "mean_frequency_by_element_cm-1": {"Mn": 193, "P": 637, "O": 530}, "debye_temperature_of_the_mean_frequency_K": 990, "widest_gap_cm-1": 98, "branch_groups": [{"branches": 38, "range_cm-1": [0, 602], "kinetic_energy_percent": {"O": 67, "P": 17, "Mn": 16}}, {"branches": 4, "range_cm-1": [684, 777], "kinetic_energy_percent": {"P": 53, "O": 47}}, {"branches": 8, "range_cm-1": [875, 1169], "kinetic_energy_percent": {"O": 79, "P": 21}}, {"branches": 4, "range_cm-1": [1223, 1350], "kinetic_energy_percent": {"O": 57, "P": 43}}], "zero_point_energy_meV_per_atom": 96.0, "vibrational_free_energy_meV_per_atom": {"50 K": 96, "100 K": 95, "200 K": 87, "298 K": 74, "600 K": 2, "1000 K": -144}, "vibrational_entropy_J_per_K_mol_atoms": {"50 K": 1.1, "100 K": 4.0, "200 K": 10.3, "298 K": 15.9, "600 K": 29.0, "1000 K": 40.5}, "isochoric_heat_capacity_J_per_K_mol_atoms": {"50 K": 2.4, "100 K": 6.3, "200 K": 12.2, "298 K": 15.9, "600 K": 21.2, "1000 K": 23.4}, "isochoric_specific_heat_at_298_K_J_per_g_K": 0.67, "mean_on_site_force_constant_N_per_m": {"Mn": 149, "P": 1016, "O": 386}, "rms_displacement_along_one_axis_at_298_K_Å": {"Mn": 0.088, "P": 0.079, "O": 0.104}, "rms_displacement_along_one_axis_at_0_K_Å": {"Mn": 0.045, "P": 0.042, "O": 0.06}, "rms_displacement_by_axis_at_298_K_Å": {"Mn": {"a": 0.082, "b": 0.09, "c": 0.095}, "P": {"a": 0.075, "b": 0.09, "c": 0.07}, "O": {"a": 0.095, "b": 0.116, "c": 0.098}}}, "ground_state": {"method": "r²SCAN+U", "program": "dft", "energy_above_hull_meV_per_atom": 0, "magnetic_order": "antiferromagnetic"}, "notes_on_the_results": {"notes": ["The zone's boundary is listed only where a wave doubles the cell. The softest mode there has 66% of its kinetic energy on O and 33% on P, and moves the atoms mostly along b. O moves furthest.", "The forces are those of its calculated antiferromagnetic order at 0 K."]}, "run_times": {"this_property": ["r²SCAN+U single point, 125 runs (spin-polarised): from 12 s (36 atoms, 32 k-points) to 89 s (72 atoms, 16 k-points) on 16 vCPUs, summing to 88 min.", "PBEsol+U single point (36 atoms, 24 k-points, spin-polarised): 30 s on 4 vCPUs (Intel Xeon).", "PBEsol+U single point (36 atoms, 96 k-points, spin-polarised): 43 s on 16 vCPUs (Intel Xeon).", "PBEsol+U relaxation (36 atoms, 24 k-points, spin-polarised, 7 steps): 21 s on 16 vCPUs (Intel Xeon).", "PBEsol+U single point with band energies, 2 runs (36 atoms, 96 k-points, spin-polarised): 35 s (bands at 20 k-points) and 38 s (bands at 80 k-points) on 16 vCPUs (Intel Xeon).", "PBEsol+U DFPT permittivity and Born charges with their ground state (36 atoms, 24 k-points, further k-points of its own for the field's response, spin-polarised): 83 s on 16 vCPUs (Intel Xeon).", "phonopy, phonon spectrum and thermal properties from given force constants (18 atoms): 14 s on 4 vCPUs (Intel Xeon).", "phonopy, phonon density of states from given force constants (18 atoms): 5 s on 4 vCPUs (Intel Xeon).", "phonopy, phonon dispersion from given force constants (18 atoms): 2 s on 4 vCPUs (Intel Xeon).", "Together these used 24 vCPU-hours."]}}